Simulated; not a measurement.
{"formula": "LaIr2P", "space_group": "P6_222", "property": "electric field gradients and quadrupole couplings", "method": {"name": "r²SCAN", "program": "dft", "known_error": "These runs use's own PAW data, which differ from the ground state's."}, "notes": ["The gradients are for atoms at rest. Vzz is the tensor's principal value of largest size. A coupling is the size of eQVzz/h, for the isotope's tabulated quadrupole moment Q (Stone, IAEA, INDC(NDS)-0833, 2021).", "Spin–orbit coupling is left out, which can move the gradients at and beside Ir. In our tests it moved some heavy elements' by next to nothing, and Bi's in Bi₂Se₃ by over half."], "caution": "Some of these results are doubtful; see the notes after them.", "structure": {"cell": {"a": 6.065, "c": 7.085}, "sites": [["La", "3c", 0.5, 0, 0], ["Ir", "6i", 0.13, 0.26, 0], ["P", "3d", 0.5, 0, 0.5]], "relaxed_in": "r²SCAN", "starting_structure": "a calculated one, made by putting other elements into a structure from the Materials Project or the Crystallography Open Database and relaxing it with the learned potential PET-OMat"}, "values": {"sites": {"La": {"Vzz_1e21_V_per_m2": 13.5, "asymmetry": 0.86, "isotope": "139La", "quadrupole_coupling_size_MHz": 67.1, "highest_NQR_line_MHz": 13.2}, "Ir": {"Vzz_1e21_V_per_m2": 30.0, "asymmetry": 0.36, "Vzz_axis": "at 75° to its shortest bond (to P)", "isotope": "191Ir", "quadrupole_coupling_size_MHz": 592, "highest_NQR_line_MHz": 302}, "P": {"Vzz_1e21_V_per_m2": -3.3, "asymmetry": 0.25}}}, "ground_state": {"method": "r²SCAN", "program": "dft", "energy_above_hull_meV_per_atom": 0, "magnetic_order": "none"}, "notes_on_the_results": {"notes": ["By Löwdin's projections in the DFT code, Ir's d orbitals hold 8.05 electrons, and dxy + dx²−y² − (dxz + dyz)/2 − dz² is −0.34, with z along the axis of Vzz. These counts move charge from anions to cations, so they compare only between sites with like neighbours, and to about 0.03 electron. A positive imbalance makes Vzz more positive, but uneven p orbitals, which aren't counted, often outweigh it.", "The gradient at Ir is less sure than the known error says.", "At La and P, a coarser mesh of k-points may change the gradient by up to a quarter, or by 0.04 × 10²¹ V/m² where it is small.", "Where the asymmetry is near 1, Vzz's sign and axis say little."]}, "run_times": {"this_property": ["r²SCAN single point with electric field gradients (12 atoms, 1,089 k-points): 1.8 min on 4 vCPUs (Intel Xeon).", "r²SCAN single point with electric field gradients on a coarser k-mesh as a check (12 atoms, 448 k-points): 44 s on 4 vCPUs (Intel Xeon).", "r²SCAN single point (12 atoms, 448 k-points): 35 s on 4 vCPUs (AMD EPYC).", "Together these used 12 vCPU-minutes."]}}